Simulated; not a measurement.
{"formula": "La2PdSn3", "space_group": "Cm", "property": "plasma frequency and Fermi velocity", "method": {"name": "r²SCAN", "program": "The DFT code and BoltzTraP2 26.3.1", "known_error": "In our tests on 28 metals, its plasma frequencies missed the measured ones by 13% in the median and were mostly too high, most of all in the magnets Fe and FeSn, at 1.7 and 2.6 times the measured."}, "notes": ["BoltzTraP2 interpolated the bands from 2620 irreducible k-points. The sums over the Fermi surface are at 300 K, without spin–orbit coupling. The plasma frequency is Drude's, unscreened. All electrons are taken to have one mean free path λ, which isn't calculated. Correlations that make electrons heavier are left out."], "structure": {"cell": {"a": 11.638, "b": 4.746, "c": 7.654, "beta": 130.59}, "sites": [["La", "2a", 0, 0, 0], ["La", "2a", 0.1163, 0, 0.6359], ["Pd", "2a", 0.3832, 0, 0.2128], ["Sn", "2a", 0.3878, 0, 0.5815], ["Sn", "2a", 0.6772, 0, 0.4099], ["Sn", "2a", 0.7437, 0, 0.0669]], "relaxed_in": "r²SCAN", "starting_structure": "a calculated one from the Alexandria database"}, "values": {"plasma_frequency_eV": 1.86, "rms_fermi_velocity_1e5_m_per_s": 2.67, "resistivity_times_mean_free_path_1e-16_ohm_m2": 40.4, "lowest_plasma_frequency_eV": 1.65, "highest_plasma_frequency_eV": 2.07, "resistivity_times_mean_free_path_along_best_axis_1e-16_ohm_m2": 33.6, "resistivity_times_mean_free_path_along_worst_axis_1e-16_ohm_m2": 46.2}, "ground_state": {"method": "r²SCAN", "program": "dft", "energy_above_hull_meV_per_atom": 64, "magnetic_order": "none"}, "notes_on_the_results": {"notes": ["The plasma frequency is 2.07 eV at 5° from c, 1.85 at 5° from the normal to the bc plane and 1.65 along b, with a root mean square of 1.86. On their own k-mesh, these sums have 0.50 states per eV and atom at the Fermi level.", "The resistivity times λ is 33.6 × 10⁻¹⁶ Ω m² at 9° from c, 43.7 at 9° from the normal to the bc plane and 46.2 along b, with a harmonic mean of 40.4."]}, "run_times": {"this_property": ["r²SCAN single point with band energies (6 atoms, 288 k-points, bands at 137 k-points): 42 s on 4 vCPUs (AMD EPYC).", "r²SCAN single point with band energies, 6 runs (6 atoms, 288 k-points): from 16 s (bands at 396 k-points) to 69 s (bands at 2,620 k-points) on 16 vCPUs (AMD EPYC), summing to 3.0 min.", "BoltzTraP2, band interpolation and Boltzmann transport, 4 runs (6 atoms, 5 bands): from 2 s (137 irreducible k-points) to 33 s (2,620 irreducible k-points) on 4 vCPUs (AMD EPYC), summing to 42 s.", "Together these used 54 vCPU-minutes."]}}